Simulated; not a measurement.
{"formula": "Hf2Fe5B4", "space_group": "Fmmm", "property": "relaxed structure and formation energy", "method": {"name": "r²SCAN", "program": "dft", "known_error": "On magnetic metals in our tests, it missed measured formation enthalpies by 0.08 eV per atom and volumes by 2% on average. Its competing phases and elements may have used any of our builds. Put on one zero, their energies agreed within 0.13 meV per atom in nine of ten, but about one magnetic run in fifty ended in another state."}, "notes": ["A learned potential took the relaxation's first steps, and DFT finished it. No distortion of lower symmetry was looked for, except any that an order of spins or orbitals brings, so the crystal may be unstable against one.", "The values with spin–orbit coupling rest on a further run, with no atom moved and the spins started along c. All the others leave it out.", "The hull is built from a list of measured and predicted phases of these elements, in the same method. Most of those were relaxed by a learned potential and then loosely by DFT, which in a few left the potential's cell as it was.", "In our tests the cohesive energies of 22 transition metals missed by 0.4 eV per atom on average, and a compound carries its elements' errors in proportion.", "The states at the Fermi level are averaged over about 0.1 eV.", "A label such as Fe1 counts that element's sites, in the structure's order.", "The formation energy is relative to hcp Hf, ferromagnetic bcc Fe and α-rhombohedral B.", "Our list of phases has no other structure of this formula, so none was compared.", "r²SCAN puts the magnetic metals Cr, Fe and Co too low in energy beside many of their compounds, so one that has been made can seem unstable, most of all where that element is among its competing phases. In our tests, the formation energies of CoSb, Co₂P, Zr₂Co, HfCo₂, FeGe, FeSi and Cr₃Si lay about 0.1 to 0.2 eV per atom above measured ones, but those of Pt's alloys with Cr or Fe (CrPt₃, FePt, FePt₃ and Fe₃Pt) lay about as far below.", "r²SCAN can give a metal moments that are too large, or that the real one lacks, and can choose the wrong order."], "structure": {"cell": {"a": 4.834, "b": 8.711, "c": 11.151}, "sites": [["Hf", "8i", 0, 0, 0.3577], ["Fe", "4a", 0, 0, 0], ["Fe", "8e", 0.25, 0.25, 0], ["Fe", "8f", 0.25, 0.25, 0.25], ["B", "16m", 0, 0.1265, 0.1457]], "relaxed_in": "r²SCAN", "before_relaxation": {"source": "a calculated one from the Alexandria database", "space_group": "Fmmm", "cell": {"a": 4.849, "b": 8.818, "c": 10.945}, "sites": [["Hf", "8i", 0, 0, 0.3575], ["Fe", "4a", 0, 0, 0], ["Fe", "8e", 0.25, 0.25, 0], ["Fe", "8f", 0.25, 0.25, 0.25], ["B", "16m", 0, 0.1392, 0.1399]]}}, "values": {"formation_energy_eV_per_atom": -0.329, "energy_above_hull_meV_per_atom": 254, "cohesive_energy_eV_per_atom": 5.86, "band_gap_eV": 0.0, "states_at_fermi_level_per_eV_per_atom": 0.48, "unenhanced_sommerfeld_coefficient_mJ_per_K2_per_mol_of_atoms": 1.14, "density_g_per_cm3": 9.61, "volume_Å3_per_atom": 10.67, "magnetic_order": "ferrimagnetic", "kind_of_order_is_decided_in_this_method": true, "net_moment_μB_per_formula_unit": 2.86, "formation_energy_with_spin_orbit_eV_per_atom": -0.33, "band_gap_with_spin_orbit_eV": 0.0, "states_at_fermi_level_with_spin_orbit_per_eV_per_atom": 0.48, "dimensions_of_bonding": 3, "is_polar": false, "nearest_neighbours_Å": {"Fe–B": 1.96, "Hf–B": 2.61}, "neighbours": {"Hf": "6 B (2 at 2.61 and 4 at 2.66 Å), 10 Fe (4 at 2.76, 2 at 2.89 and 4 at 2.95 Å) and 3 Hf (1 at 3.17 and 2 at 3.41 Å) [2 more B at 3.25 Å]", "Fe1": "4 B at 1.96 Å, 4 Fe at 2.49 Å and 4 Hf at 2.89 Å", "Fe2": "4 B at 2.29 Å, 6 Fe (2 at 2.42, 2 at 2.49 and 2 at 2.79 Å) and 4 Hf at 2.95 Å", "Fe3": "4 B at 1.99 Å, 4 Fe (2 at 2.42 and 2 at 2.79 Å) and 4 Hf at 2.76 Å [FeB₄ tetrahedron, angles 105 to 115°]", "B": "5 Fe (1 at 1.96, 2 at 1.99 and 2 at 2.29 Å), 1 B at 2.20 Å and 3 Hf (1 at 2.61 and 2 at 2.66 Å)"}, "lowest_mixture_of_other_formulas": [{"formula": "HfB2", "space_group": "P6/mmm", "share_of_atoms": 0.545, "formation_energy_eV_per_atom": -1.07, "structure_is_from": "the Materials Project"}, {"formula": "Fe", "share_of_atoms": 0.455}], "energy_above_that_mixture_meV_per_atom": 254}, "run_times": {"relaxation_and_ground_state": ["The learned potential PET-OMat, first guess at the structure, which DFT may not use (11 atoms): 13 s on 4 vCPUs (AMD EPYC).", "r²SCAN single point (11 atoms, 96 k-points, spin-polarised): 4.7 min on 4 vCPUs (Intel Xeon).", "r²SCAN relaxation, 4 runs (spin-polarised, 10 steps): from 22 s (11 atoms, 384 k-points) to 2.9 min (22 atoms, 192 k-points) on 16 vCPUs, summing to 4.3 min.", "r²SCAN single point, 11 runs (11 atoms, light settings): from 13 s (256 k-points) to 57 s (256 k-points, spin-polarised) on 4 vCPUs (Intel Xeon), summing to 5.7 min.", "r²SCAN single point, 16 runs (spin-polarised): from 11 s (22 atoms, 128 k-points, light settings) to 37 s (11 atoms, 240 k-points, light settings) on 16 vCPUs, summing to 5.3 min.", "r²SCAN single point with band energies (11 atoms, 720 k-points, bands at 313 k-points, spin-polarised): 35 s on 16 vCPUs (Intel Xeon).", "r²SCAN single point with density of states (11 atoms, 192 k-points, 1,536-point k-mesh for the density of states, spin-polarised): 21 s on 16 vCPUs (AMD EPYC).", "r²SCAN+SOC single point with density of states (11 atoms, 192 k-points, 1,536-point k-mesh for the density of states): 35 s on 16 vCPUs (AMD EPYC).", "Together these used 3.7 vCPU-hours."]}}